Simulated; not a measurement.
{"formula": "Ca2Al2O5", "space_group": "Fmmm", "property": "phonon spectrum", "method": {"name": "harmonic phonons by finite displacements in r²SCAN", "program": "The DFT code for the forces and phonopy 4.13 for the interpolation, with our own scripts for the force constants and sums", "known_error": "In our tests of r²SCAN on insulators without moments, the highest optical frequency at Γ, without any longitudinal shift, was typically 1.3% from the measured one (91 crystals) and the entropy at 298 K 1.2% (62), with nine in ten within about 6 and 4%, but one soft polar mode was 30% too low."}, "notes": ["The force constants are from frozen waves at 5 distinct wavevectors, on a superlattice that is at least 10 Å across.", "The LO–TO splitting is from Born charges and ε∞ found by perturbation theory with r²SCAN.", "The optical frequencies at Γ are without the shift of the longitudinal modes.", "The sums over the modes are given whether or not the crystal survives to each temperature, and leave out anharmonicity and thermal expansion.", "An instability between the calculated wavevectors could be missed, as could a weak one to a uniform strain.", "The Debye temperature is that of a Debye spectrum with the same mean frequency, and can lie far from the usual one, which rests on the sound waves.", "The dispersion's lines are in the reciprocal axes of the conventional cell, and run from Γ up to the wave that doubles the primitive cell. A point with * is interpolated, which is least sure for the lowest branches, and can make a real mode imaginary. At ζ = 0 the longitudinal modes have their shift for that direction.", "Wavevectors q are in the reciprocal axes of the conventional cell.", "The remaining notes are on the crystal's structure and ground state.", "The crystal lies 28 meV per atom above another structure of this formula, a measured one (COD 9002389) in space group Ima2.", "The gap in r²SCAN is typically 20 to 30% too narrow, by our tests."], "values": {"has_imaginary_modes": false, "highest_frequency_cm-1": 905, "optical_frequencies_at_gamma_cm-1": [153, 182, 184, 186, 193, 198, 203, 215, 222, 227, 234, 239, 256, 268, 272, 275, 294, 297, 309, 312, 328, 345, 355, 361, 366, 371, 374, 376, 424, 433, 447, 448, 459, 474, 499, 499, 538, 541, 568, 570, 590, 607, 624, 629, 680, 682, 695, 706, 771, 820, 826], "highest_longitudinal_frequency_at_gamma_cm-1": 905, "frequencies_at_zone_boundary_cm-1": {"q = (0, 1, 0)": [77, 92, 135, 145, 157, 171, 176, 183, 190, 215, 224, 229, 234, 241, 245, 264, 267, 272, 279, 297, 301, 309, 314, 372, 377, 383, 385, 390, 402, 411, 418, 419, 437, 438, 439, 445, 455, 492, 519, 539, 541, 598, 605, 642, 648, 658, 668, 675, 684, 700, 708, 779, 813, 820], "q = (1, 0, 0)": [89, 117, 122, 150, 151, 155, 175, 181, 187, 209, 209, 210, 220, 249, 252, 254, 276, 278, 313, 313, 334, 335, 340, 344, 345, 351, 376, 386, 394, 399, 417, 421, 438, 440, 444, 447, 472, 487, 520, 540, 574, 605, 615, 619, 626, 626, 674, 677, 680, 702, 746, 778, 797, 828], "q = (1/2, 1/2, 1/2)": [89, 94, 137, 139, 148, 176, 179, 188, 201, 203, 210, 210, 227, 243, 257, 266, 267, 277, 288, 289, 297, 309, 310, 327, 360, 369, 372, 382, 392, 410, 414, 419, 421, 462, 466, 486, 490, 492, 515, 534, 543, 568, 568, 583, 601, 613, 675, 688, 700, 712, 757, 766, 829, 839], "q = (0, 0, 1)": [95, 98, 148, 155, 178, 182, 187, 197, 198, 203, 204, 208, 209, 218, 219, 236, 254, 268, 282, 284, 294, 317, 324, 332, 345, 349, 358, 370, 380, 389, 409, 430, 431, 439, 448, 460, 497, 502, 531, 549, 558, 568, 597, 613, 618, 618, 629, 657, 685, 688, 771, 774, 794, 904]}, "dispersion_cm-1": {"(ζ, 0, 0)": {"ζ = 0": [0, 0, 0, 153, 182, 184, 193, 198, 203, 215, 215, 222, 227, 234, 239, 256, 272, 275, 275, 294, 297, 309, 312, 345, 355, 355, 361, 366, 374, 376, 381, 424, 433, 447, 448, 474, 499, 499, 525, 538, 541, 568, 570, 590, 607, 629, 640, 682, 695, 706, 771, 818, 820, 826], "ζ = 1/2*": [91, 108, 137, 146, 160, 161, 171, 177, 195, 197, 198, 212, 228, 233, 260, 270, 275, 286, 300, 303, 314, 316, 317, 328, 339, 360, 362, 381, 390, 399, 408, 429, 431, 454, 456, 483, 488, 494, 495, 528, 540, 561, 581, 609, 619, 642, 646, 686, 694, 699, 767, 798, 810, 830], "ζ = 1": [89, 117, 122, 150, 151, 155, 175, 181, 187, 209, 209, 210, 220, 249, 252, 254, 276, 278, 313, 313, 334, 335, 340, 344, 345, 351, 376, 386, 394, 399, 417, 421, 438, 440, 444, 447, 472, 487, 520, 540, 574, 605, 615, 619, 626, 626, 674, 677, 680, 702, 746, 778, 797, 828]}, "(0, ζ, 0)": {"ζ = 0": [0, 0, 0, 153, 182, 186, 193, 198, 199, 203, 215, 222, 227, 234, 239, 256, 269, 275, 277, 297, 309, 312, 328, 345, 345, 355, 361, 366, 371, 376, 376, 424, 447, 448, 459, 474, 499, 499, 523, 538, 541, 568, 570, 590, 622, 624, 680, 682, 695, 706, 749, 771, 820, 826], "ζ = 1/2*": [74, 104, 134, 148, 154, 174, 176, 186, 190, 202, 214, 217, 233, 236, 246, 257, 283, 288, 290, 290, 291, 313, 322, 329, 353, 371, 374, 376, 389, 396, 400, 430, 443, 453, 460, 472, 489, 505, 510, 515, 540, 562, 562, 629, 636, 649, 677, 685, 692, 706, 721, 779, 818, 823], "ζ = 1": [77, 92, 135, 145, 157, 171, 176, 183, 190, 215, 224, 229, 234, 241, 245, 264, 267, 272, 279, 297, 301, 309, 314, 372, 377, 383, 385, 390, 402, 411, 418, 419, 437, 438, 439, 445, 455, 492, 519, 539, 541, 598, 605, 642, 648, 658, 668, 675, 684, 700, 708, 779, 813, 820]}, "(0, 0, ζ)": {"ζ = 0": [0, 0, 0, 153, 182, 184, 186, 193, 199, 203, 215, 222, 227, 234, 247, 256, 269, 272, 275, 294, 309, 312, 324, 328, 354, 355, 361, 371, 374, 376, 377, 424, 433, 447, 448, 459, 499, 499, 538, 541, 565, 570, 590, 607, 624, 629, 631, 680, 682, 695, 706, 771, 820, 905], "ζ = 1/2*": [60, 61, 96, 163, 168, 172, 196, 199, 199, 201, 217, 217, 219, 230, 236, 239, 261, 279, 280, 289, 304, 307, 325, 326, 338, 356, 359, 369, 376, 392, 397, 427, 432, 441, 448, 460, 498, 501, 534, 546, 564, 568, 591, 611, 621, 626, 629, 665, 684, 689, 740, 772, 812, 905], "ζ = 1": [95, 98, 148, 155, 178, 182, 187, 197, 198, 203, 204, 208, 209, 218, 219, 236, 254, 268, 282, 284, 294, 317, 324, 332, 345, 349, 358, 370, 380, 389, 409, 430, 431, 439, 448, 460, 497, 502, 531, 549, 558, 568, 597, 613, 618, 618, 629, 657, 685, 688, 771, 774, 794, 904]}}, "density_of_states": {"bin_width_cm-1": 50, "percent_of_modes": [0, 3, 4, 10, 10, 11, 8, 10, 7, 8, 7, 4, 5, 6, 2, 3, 3, 1, 0]}, "mean_frequency_cm-1": 403, "mean_frequency_by_element_cm-1": {"Ca": 242, "Al": 432, "O": 456}, "debye_temperature_of_the_mean_frequency_K": 773, "widest_gap_cm-1": 0, "zero_point_energy_meV_per_atom": 74.9, "vibrational_free_energy_meV_per_atom": {"50 K": 75, "100 K": 74, "200 K": 68, "298 K": 55, "600 K": -19, "1000 K": -172}, "vibrational_entropy_J_per_K_mol_atoms": {"50 K": 0.5, "100 K": 2.9, "200 K": 9.5, "298 K": 15.9, "600 K": 30.4, "1000 K": 42.4}, "isochoric_heat_capacity_J_per_K_mol_atoms": {"50 K": 1.5, "100 K": 5.9, "200 K": 13.7, "298 K": 18.1, "600 K": 22.8, "1000 K": 24.1}, "isochoric_specific_heat_at_298_K_J_per_g_K": 0.76, "mean_on_site_force_constant_N_per_m": {"Ca": 166, "Al": 364, "O": 229}, "rms_displacement_along_one_axis_at_298_K_Å": {"Ca": 0.077, "Al": 0.07, "O": 0.076}, "rms_displacement_along_one_axis_at_0_K_Å": {"Ca": 0.046, "Al": 0.045, "O": 0.054}, "rms_displacement_by_axis_at_298_K_Å": {"Ca": {"a": 0.081, "b": 0.082, "c": 0.065}, "Al": {"a": 0.062, "b": 0.066, "c": 0.082}, "O": {"a": 0.075, "b": 0.08, "c": 0.074}}}, "structure": {"cell": {"a": 7.439, "b": 7.616, "c": 14.447}, "sites": [["Ca", "16m", 0, 0.227, 0.1437], ["Al", "8d", 0.25, 0, 0.25], ["Al", "8g", 0.3232, 0, 0], ["O", "8f", 0.25, 0.25, 0.25], ["O", "8h", 0, 0.3356, 0], ["O", "8i", 0, 0, 0.2619], ["O", "16n", 0.2185, 0, 0.1082]], "relaxed_in": "r²SCAN", "starting_structure": "a calculated one from the Alexandria database"}, "ground_state": {"method": "r²SCAN", "program": "dft", "energy_above_hull_meV_per_atom": 28, "magnetic_order": "none"}, "notes_on_the_results": {"notes": ["The zone's boundary is listed only where a wave doubles the cell. The softest mode there has 41% of its kinetic energy on Al, 40% on Ca and 20% on O. Al moves furthest.", "The spectrum has no gap wider than 6 cm⁻¹."]}, "run_times": {"this_property": ["r²SCAN single point, 21 runs (18 atoms, 72 k-points): 15 to 27 s each on 4 vCPUs (AMD EPYC), summing to 8.4 min.", "r²SCAN single point, 57 runs (36 atoms, 36 k-points): 14 to 29 s each on 16 vCPUs, summing to 18 min.", "r²SCAN DFPT permittivity and Born charges with their ground state (18 atoms, 45 k-points, further k-points of its own for the field's response): 13 s on 16 vCPUs (AMD EPYC).", "phonopy, phonon spectrum and thermal properties from given force constants (18 atoms): 5 s on 4 vCPUs (AMD EPYC).", "phonopy, phonon density of states from given force constants (18 atoms): 3 s on 4 vCPUs (AMD EPYC).", "phonopy, phonon dispersion from given force constants (18 atoms): 1 s on 4 vCPUs (AMD EPYC).", "Together these used 5.5 vCPU-hours."]}}